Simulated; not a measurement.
{"formula": "ZrSi2O6", "space_group": "C2/c", "property": "point defect", "of": {"defect": "Co on Zr's site"}, "method": {"name": "HSE06 supercell at one k-point, with the atoms held where r²SCAN left them after a search in PBEsol, and corrected for its size", "program": "VASP 6.6.1, with our DFT code for the band gap and the permittivities, and pydefect 0.10.1 for the correction", "known_error": "Twelve levels of V to Ni in five semiconductors, none an oxide or halide, lay 0.2 eV too near the valence band on average and up to 0.75."}, "notes": ["Charges from +3 to −3 were calculated, in a supercell of 72 atoms whose images lie 9.9 Å apart. There, at one mean-value k-point, away from Γ, VASP relaxed 36 defect structures with PBEsol, and then, with r²SCAN, the best at each charge that the defect held. A relaxation stops, often at its first step in the second functional, once it is predicted to gain under 4 meV more in the first or 8 meV in the second, and that gain is counted. One that runs out of steps may have up to 50 meV left. The size correction (after Kumagai and Oba) uses a static permittivity of 6.6 to 8.1 by axis.", "Only the nearest neighbours are listed, so longer bonds may be left out.", "The remaining notes are on the crystal's structure and ground state.", "The gap in r²SCAN is typically 20 to 30% too narrow, by our tests."], "caution": "Some of these results are doubtful; see the notes after them.", "values": {"host_band_gap_eV": 6.79, "stable_charges": [0, -1, -2], "further_charges_may_be_stable": true, "transition_levels": [{"charges": "0/-1", "above_valence_band_eV": 1.34, "below_conduction_band_eV": 5.45}, {"charges": "-1/-2", "above_valence_band_eV": 3.44, "below_conduction_band_eV": 3.34}]}, "structure": {"cell": {"a": 9.901, "b": 9.202, "c": 5.373, "beta": 109.2}, "sites": [["Zr", "4e", 0, 0.1175, 0.25], ["Si", "8f", 0.2011, 0.4208, 0.2432], ["O", "8f", 0.1228, 0.0643, 0.6418], ["O", "8f", 0.1447, 0.2553, 0.2124], ["O", "8f", 0.1442, 0.4998, 0.9595]], "relaxed_in": "r²SCAN", "starting_structure": "a calculated one from the Alexandria database"}, "ground_state": {"method": "r²SCAN", "program": "our DFT code", "energy_above_hull_meV_per_atom": 58, "magnetic_order": "none"}, "notes_on_the_results": {"notes": ["VASP then ran HSE06 on six of the defect's structures and on the perfect cell, with the atoms held. Those are the states that were stable in r²SCAN or might become so, with any other spin that lay lowest in PBEsol but that neither of the two could hold, and the hybrid hasn't tested any other charge. The valence-band top is the perfect cell's highest level, moved by r²SCAN's step from its k-point to the true top, and the gap of 6.8 eV is HSE06's by our DFT code.", "As the Fermi level rises through the gap, the defect's charge goes from 0 to −1, then −2. (0/−1) lies 1.34 eV above the valence-band top and 5.45 eV below the conduction-band bottom. (−1/−2) lies 3.44 eV above the valence-band top and 3.34 eV below the conduction-band bottom. No positive state was found to be stable in the gap (though the crossing (+1/0) lies only 0.10 eV inside the valence band).", "Counting from the valence-band top, the study from r²SCAN's energies, in the same gap, has (+1/0) at 0.51 eV; (0/−1) at 2.12 eV; (−1/−2) at 3.93 eV.", "At a charge of −1, with four unpaired electrons and 82% of the atoms' spin on one Co, it has 6 O at 1.87 to 2.31 Å, where Zr had 6 O at 1.97 to 2.25 Å. At a charge of −2, with three unpaired electrons and 94% of the atoms' spin on one Co, it has 6 O at 1.96 to 2.35 Å, where Zr had 6 O at 1.97 to 2.25 Å. At a charge of 0, with five unpaired electrons and 68% of the atoms' spin on one Co, it has 6 O at 1.82 to 2.26 Å, where Zr had 6 O at 1.97 to 2.25 Å.", "At a charge of +3 the run of a structure that isn't among the stable ones in r²SCAN didn't finish soundly, and is left out.", "At a charge of +1, HSE06 leaves a force of 1.7 eV/Å, net of any in the perfect cell, on an atom of a localised state that misses being stable by 0.10 eV, so that state might gain up to some tenths of an eV by relaxing.", "Where Co has a partly filled d or f shell, its levels are less sure, since its structures and spins come from semilocal functionals, and a hybrid too can misplace such a shell. At a charge of +3 a state with four unpaired electrons lay lowest in PBEsol, but had some of its charge in a band. So the one that was kept, with no unpaired electrons, may be an excited state, and that charge more stable than it seems.", "In r²SCAN another spin lay about as low at a charge of +1. The hybrid may not have been run with that spin, so such a charge may be more stable than it seems here.", "HSE06 often makes so wide a gap too narrow, by a few tenths of an eV or, in the widest, by over 2 eV, so levels may lie further from one edge or both than is given, and one just inside the true gap may be missed."]}, "run_times": {"this_property": ["Our DFT code, r²SCAN single point (18 atoms, 45 k-points): 8 s on 4 vCPUs (Intel Xeon 6975P-C).", "Our DFT code, HSE06 single point with band energies (18 atoms, 24 k-points, bands at 3 k-points): 52 s on 16 vCPUs (Intel Xeon).", "Our DFT code, r²SCAN single point with band energies (18 atoms, 90 k-points, bands at 4 k-points): 53 s on 4 vCPUs (AMD EPYC 7R43).", "Our DFT code, r²SCAN DFPT Γ-point phonons, permittivity and Born charges with their ground state (18 atoms, 45 k-points, further k-points of its own for the field's response): 26 s on 16 vCPUs (AMD EPYC).", "pydefect, finite-size charge corrections, 45 runs: 2 to 4 s each on 4 vCPUs, summing to 1.8 min.", "Its runs, timed or not, include those on the perfect crystal, and the semilocal search for the defect's structures."]}}